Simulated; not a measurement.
{"formula": "Mg2Ag3Al", "space_group": "Cmmm", "property": "electric field gradients and quadrupole couplings", "method": {"name": "r²SCAN", "program": "dft", "known_error": "In our tests on 74 crystals, 83 quadrupole couplings of various elements lay typically 10% from the measured ones, and within 25% four times in five, though small ones can be far off."}, "notes": ["The gradients are for atoms at rest. Vzz is the tensor's principal value of largest size. A coupling is the size of eQVzz/h, for the isotope's tabulated quadrupole moment Q (Stone, IAEA, INDC(NDS)-0833, 2021). A site's number counts its element's sites in the structure's order."], "caution": "Some of these results are doubtful; see the notes after them.", "structure": {"cell": {"a": 4.584, "b": 13.789, "c": 6.559}, "sites": [["Mg", "2a", 0, 0, 0], ["Mg", "2d", 0, 0, 0.5], ["Mg", "4i", 0, 0.335, 0], ["Ag", "4l", 0, 0.5, 0.2571], ["Ag", "8n", 0, 0.1714, 0.2643], ["Al", "4j", 0, 0.3367, 0.5]], "relaxed_in": "r²SCAN", "starting_structure": "a calculated one from the Alexandria database"}, "values": {"sites": {"Mg1": {"Vzz_1e21_V_per_m2": 0.25, "asymmetry": 0.16, "isotope": "25Mg", "quadrupole_coupling_size_MHz": 1.2, "highest_NQR_line_MHz": 0.359}, "Mg2": {"Vzz_1e21_V_per_m2": -0.24, "asymmetry": 0.23, "isotope": "25Mg", "quadrupole_coupling_size_MHz": 1.17, "highest_NQR_line_MHz": 0.346}, "Mg3": {"Vzz_1e21_V_per_m2": 0.23, "asymmetry": 0.82, "isotope": "25Mg", "quadrupole_coupling_size_MHz": 1.11, "highest_NQR_line_MHz": 0.303}, "Ag1": {"Vzz_1e21_V_per_m2": 1.13, "asymmetry": 0.72}, "Ag2": {"Vzz_1e21_V_per_m2": 0.67, "asymmetry": 0.15}, "Al": {"Vzz_1e21_V_per_m2": -0.16, "asymmetry": 0.62, "Vzz_axis": "along c", "isotope": "27Al", "quadrupole_coupling_size_MHz": 0.583, "highest_NQR_line_MHz": 0.164}}}, "ground_state": {"method": "r²SCAN", "program": "dft", "energy_above_hull_meV_per_atom": 11, "magnetic_order": "none"}, "notes_on_the_results": {"notes": ["At Al, a coarser mesh of k-points changes the gradient by 13%.", "By Löwdin's projections, Al's p orbital along the axis of Vzz holds 1.08 electrons, and the two across it 0.99 each on average. These counts move charge from anions to cations, so they compare only between sites with like neighbours, and to about 0.03 electron. In our tests an imbalance of under 0.2 electron followed the gradient poorly.", "At Mg1, Mg2, Mg3, Ag1 and Ag2, a coarser mesh of k-points may change the gradient by up to a quarter, or by 0.04 × 10²¹ V/m² where it is small.", "Where the asymmetry is near 1, Vzz's sign and axis say little."]}, "run_times": {"this_property": ["r²SCAN single point with electric field gradients, 2 runs (12 atoms): 10 s (432 k-points) and 17 s (900 k-points) on 16 vCPUs (AMD EPYC).", "r²SCAN single point (12 atoms, 432 k-points): 13 s on 16 vCPUs (AMD EPYC).", "Together these used 11 vCPU-minutes."]}}